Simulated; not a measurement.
{"formula": "Au2O3", "space_group": "Fdd2", "property": "surface energy and band edges", "of": {"face": "(1 0 1)", "terminations": ["half a plane of AuO, with O at 0.19 Å beneath it as cut", "half a plane of AuO, with O at 0.14 Å beneath it as cut"]}, "method": {"name": "r²SCAN on a slab, with HSE06 for the band edges that are marked so", "program": "dft", "known_error": "We haven't tested such a face's values against measurement."}, "notes": ["The surface stress is rough: in our test on one face of a metal, it went from 0.8 to 1.9 N/m with the mesh and the thickness.", "The cut leaves half of one plane on each side, and a face that ends in a whole plane can have very different values.", "The cut breaks 6.9 Au–O (1.96 to 2.07 Å) bonds per nm², besides 9.7 Au–O (2.90 to 2.92 Å) contacts, for the two new faces together.", "The slab's two sides differ, so its energy and stress are their means, and any pair of numbers is in the order of the terminations.", "The slab is bare and stoichiometric. A learned potential (PET-OMat) chose its cut and starting positions, from which r²SCAN relaxed it, with its middle held. A reconstruction may have been missed.", "The values leave out spin–orbit coupling.", "The remaining notes are on the crystal's structure and ground state.", "In our tests on compounds of Rh, Ir, Pd, Pt or Au with oxygen or a halogen, the gap in r²SCAN was typically 30 to 50% narrower than HSE06's, which may itself be too wide."], "caution": "Some of these results are doubtful; see the notes after them.", "values": {"mean_surface_energy_J_per_m2": 1.03, "ionisation_energy_eV": null, "electron_affinity_eV": null, "mean_tensile_surface_stress_averaged_over_directions_N_per_m": 0.0, "outer_atoms_move_out_from_slab_middle_A": [{"Au": -0.79, "O": 0.1}, {"Au": -0.29, "O": -0.23}]}, "structure": {"cell": {"a": 10.539, "b": 12.871, "c": 3.907}, "sites": [["Au", "16b", 0.1168, 0.2045, 0], ["O", "8a", 0, 0, 0.0648], ["O", "16b", 0.0188, 0.3321, 0.1348]], "relaxed_in": "r²SCAN", "starting_structure": "a measured one from the Crystallography Open Database", "slab": {"atoms": 90, "thickness_A": 16.5, "surface_cell": {"a": 5.62, "b": 12.87, "gamma": 90.0}}}, "ground_state": {"method": "r²SCAN", "program": "dft", "energy_above_hull_meV_per_atom": 0, "magnetic_order": "none"}, "notes_on_the_results": {"notes": ["Once relaxed, the slab seems to have an electric field inside, which tilts its levels from one face to the other. So its levels are unreliable, and aren't given as values.", "Relaxing forms new Au–O bonds of 2.02 Å in place of severed ones.", "It moves Au atoms by up to 1.3 Å, so the values are of a face that has rearranged, and may no longer end as it was cut.", "The slab has no gap, because its faces have states of their own or charge passes between them. Moments or a larger reconstruction could open a gap and lower the energy.", "The surface stress isn't converged with thickness: a thinner slab gives -0.3 N/m.", "Another cut of this face gives 0.93 J/m², as the mean of its two sides."]}, "run_times": {"this_property": ["The learned potential PET-OMat, first guess at the structure, which DFT may not use (10 atoms): 11 s on 4 vCPUs (AMD EPYC).", "The learned potential PET-OMat, screening and relaxations of candidate slabs, 3 runs (at most 128 atoms): from 42 s (1 face) to 7.6 min (13 faces) on 16 vCPUs, summing to 11 min.", "r²SCAN single point, 13 runs: from 22 s (50 atoms, 12 k-points, cell with vacuum) to 5.8 min (90 atoms, 50 k-points, cell with vacuum) on 16 vCPUs (AMD EPYC), summing to 22 min.", "r²SCAN single point, 6 runs: from 11 s (10 atoms, 84 k-points) to 36 s (20 atoms, 40 k-points, cell with vacuum) on 4 vCPUs (AMD EPYC), summing to 2.4 min.", "r²SCAN relaxation in a fixed cell (30 atoms, 9 k-points, cell with vacuum, 7 steps): 19 s on 16 vCPUs (AMD EPYC).", "r²SCAN single point, 3 runs: from 23 s (10 atoms, 285 k-points) to 2.0 min (30 atoms, 25 k-points, cell with vacuum) on 4 vCPUs (Intel Xeon), summing to 3.2 min.", "r²SCAN relaxation in a fixed cell, 8 runs (cell with vacuum): from 12 s (20 atoms, 15 k-points, 5 steps) to 7.1 min (90 atoms, 21 k-points, 10 steps) on 16 vCPUs (AMD EPYC), summing to 14 min.", "r²SCAN single point with band energies, 3 runs (cell with vacuum): from 44 s (30 atoms, 40 k-points, bands at 46 k-points) to 2.6 min (90 atoms, 15 k-points, bands at 18 k-points) on 16 vCPUs (AMD EPYC), summing to 4.6 min.", "r²SCAN single point with band energies, 2 runs (10 atoms, bands at 1 k-point): 7 s (81 k-points) and 9 s (162 k-points) on 4 vCPUs (AMD EPYC).", "HSE06 single point with band energies (10 atoms, 162 k-points, bands at 3 k-points): 34 s on 16 vCPUs (AMD EPYC).", "HSE06 single point, 4 runs (cell with vacuum): from 49 s (20 atoms, 15 k-points) to 7.5 min (60 atoms, 8 k-points) on 16 vCPUs (AMD EPYC), summing to 13 min.", "Together these used 18 vCPU-hours.", "These runs were for 4 cuts of its faces together."]}}